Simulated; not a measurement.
{"formula": "C6H4Cu2N2S2", "space_group": "Ama2", "property": "electronic permittivity and Born charges", "method": {"name": "HSE06 perturbation theory, with the ions held, on the structure from r²SCAN+rVV10", "program": "dft", "known_error": "In our tests of HSE06 on 19 crystals without moments, the electronic permittivity was typically 2% from the measured one, and at worst 35% too low, but no tested crystal was molecular or hydrogen-bonded."}, "notes": ["The indices and the reflectance, at normal incidence, hold well below the gap and above the vibrations, and the polarisability is by Clausius and Mossotti's relation. A single permittivity is a mean over directions, and the single index and the reflectance follow from the mean electronic permittivity. The principal indices are listed lowest first, and the birefringence is their spread.", "Tensors have x along a and y in the plane of a and b, and a Born tensor is that of the atom at its site's listed position, with a row for each direction of the field. An element's sites are numbered in the structure's order.", "The structure's stability wasn't tested in HSE06.", "The remaining notes are on the crystal's structure and ground state.", "r²SCAN+rVV10 puts Cu's and Ag's filled d levels too high, so such a compound's gap is typically 0.6 to 1.1 eV too narrow, and can close."], "structure": {"cell": {"a": 7.119, "b": 8.472, "c": 12.84}, "sites": [["Cu", "4a", 0, 0, 0], ["Cu", "4b", 0.25, 0.1374, 0.4354], ["C", "4a", 0, 0, 0.237], ["C", "4b", 0.25, 0.1219, 0.7639], ["C", "4b", 0.25, 0.1662, 0.6605], ["C", "4b", 0.25, 0.353, 0.207], ["C", "4b", 0.25, 0.4077, 0.1056], ["C", "4b", 0.25, 0.4616, 0.2884], ["N", "4a", 0, 0, 0.1456], ["N", "4b", 0.25, 0.0621, 0.5814], ["H", "4b", 0.25, 0.2115, 0.8241], ["H", "4b", 0.25, 0.2274, 0.222], ["H", "4b", 0.25, 0.2896, 0.6391], ["H", "4b", 0.25, 0.3257, 0.0405], ["S", "4a", 0, 0, 0.3645], ["S", "4b", 0.25, 0.4006, 0.4202]], "relaxed_in": "r²SCAN+rVV10", "starting_structure": "a measured one from the Crystallography Open Database"}, "values": {"electronic_permittivity": 3.89, "refractive_index": 1.97, "principal_refractive_indices": [1.782, 1.853, 2.249], "birefringence": 0.467, "reflectance_below_the_gap": 0.107, "electronic_polarisability_Å3_per_formula_unit": 22.7, "electronic_permittivity_tensor": [[3.18, 0, 0], [0, 3.43, 0], [0, 0, 5.06]], "born_charges_e": [{"site": "Cu1", "mean": 0.47, "tensor": [[0.58, -0.13, 0], [-0.2, 0.23, 0], [0, 0, 0.6]]}, {"site": "Cu2", "mean": 0.69, "tensor": [[0.62, 0, 0], [0, 0.57, 0.02], [0, 0.09, 0.88]]}, {"site": "C1", "mean": 0.7, "tensor": [[-0.33, -0.27, 0], [-0.21, -0.1, 0], [0, 0, 2.54]]}, {"site": "C2", "mean": -0.42, "tensor": [[-0.12, 0, 0], [0, -0.44, 0.68], [0, 0.45, -0.69]]}, {"site": "C3", "mean": 0.29, "tensor": [[0.02, 0, 0], [0, 0.26, -0.44], [0, 0.32, 0.58]]}, {"site": "C4", "mean": -0.41, "tensor": [[-0.06, 0, 0], [0, 0.03, -0.14], [0, -0.03, -1.22]]}, {"site": "C5", "mean": 0.32, "tensor": [[0.06, 0, 0], [0, 0.21, 0.26], [0, -0.47, 0.69]]}, {"site": "C6", "mean": 0.51, "tensor": [[-0.2, 0, 0], [0, 0.11, -0.44], [0, -0.43, 1.61]]}, {"site": "N1", "mean": -0.91, "tensor": [[-0.43, 0.14, 0], [0.14, -0.48, 0], [0, 0, -1.82]]}, {"site": "N2", "mean": -0.68, "tensor": [[-0.37, 0, 0], [0, -0.58, 0.14], [0, 0.15, -1.08]]}, {"site": "H1", "mean": 0.15, "tensor": [[0.23, 0, 0], [0, 0.2, -0.05], [0, -0.05, 0.01]]}, {"site": "H2", "mean": 0.14, "tensor": [[0.21, 0, 0], [0, 0.11, 0], [0, 0.02, 0.11]]}, {"site": "H3", "mean": 0.16, "tensor": [[0.19, 0, 0], [0, 0.14, 0.03], [0, 0, 0.15]]}, {"site": "H4", "mean": 0.1, "tensor": [[0.17, 0, 0], [0, 0.08, -0.1], [0, -0.09, 0.05]]}, {"site": "S1", "mean": -0.69, "tensor": [[-0.22, 0.06, 0], [0.2, -0.33, 0], [0, 0, -1.5]]}, {"site": "S2", "mean": -0.43, "tensor": [[-0.36, 0, 0], [0, -0.01, 0.1], [0, 0.08, -0.93]]}]}, "ground_state": {"method": "r²SCAN+rVV10", "program": "dft", "energy_above_hull_meV_per_atom": 237, "magnetic_order": "none"}, "run_times": {"this_property": ["HSE06 single point (32 atoms, 16 k-points): 44 s on 16 vCPUs (Intel Xeon).", "HSE06 DFPT permittivity and Born charges with their ground state (32 atoms, 16 k-points, further k-points of its own for the field's response): 1.9 min on 32 vCPUs (Intel Xeon).", "Together these used 73 vCPU-minutes."]}}